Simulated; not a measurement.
{"material": "amorphous Ti₃₈Zr₃₃Nb₂₉ oxide", "nominal_atomic_percent": {"Nb": 9.22, "O": 68.2, "Ti": 12.08, "Zr": 10.49}, "how_its_cells_were_made": "The learned potential PET-MAD-S 1.6 cooled 6 melts of about 100 atoms (starting temperature 3500 to 4200 K) at 78 to 93 K/ps, with its pressure corrected to DFT's, to 45% of their starting temperature, and then to 300 K in a few ps. VASP, in r²SCAN+rVV10 without spin, then relaxed each glass's atoms and volume at 0 K. Springs kept the hot anions from pairing. So fast a quench leaves more disorder than a real glass has, and the composition may really crystallise or unmix.", "cell": "Number 5 of 6. One cell's values scatter about the glass's.", "atoms_in_the_cell": {"Nb": 10, "O": 69, "Ti": 12, "Zr": 10}, "structure": {"method": "A learned potential's quench, last relaxed in r²SCAN+rVV10 by our DFT code.", "cubic_cell_side_angstrom": 10.603, "positions_angstrom": {"Nb": [[3.34, 2.08, 9.12], [2.26, 5.61, 7.45], [8.78, 3.17, 2.64], [0.46, 3.77, 9.13], [1.14, 10.48, 9.67], [2.28, 4.09, 1.79], [6.11, 9.69, 5.43], [8.86, 0.21, 0.09], [6.22, 6.67, 6.57], [4.4, 1.13, 3.75]], "O": [[6.67, 7.46, 8.31], [2.62, 2.53, 2.75], [8.25, 5.59, 6.88], [2.09, 8.13, 3.78], [3.17, 4.94, 6.03], [1.87, 7.3, 6.81], [5.13, 1.56, 8.99], [9.26, 3.53, 9.17], [7.38, 9.07, 10.49], [4.25, 3.26, 0.07], [3.6, 0.08, 2.35], [4.65, 9.7, 4.4], [5.92, 5.08, 5.43], [8.63, 10.05, 1.81], [5.37, 2.16, 2.44], [8.17, 0.04, 5.77], [8.95, 3.2, 6.35], [4.52, 2.99, 4.64], [5.47, 0.29, 0.54], [7.25, 9.29, 3.59], [1.65, 9.77, 0.78], [1.33, 2.28, 8.42], [5.36, 8.56, 1.68], [1.29, 5.28, 2.77], [3.97, 4.8, 2.48], [3.46, 1.99, 7.01], [3.32, 4.04, 8.46], [10.44, 1.18, 10.44], [3.04, 7.94, 1.32], [6.72, 4.03, 9.96], [9.53, 7.97, 7.73], [8.45, 6.24, 9.82], [10.13, 8.23, 3.1], [2.76, 1.0, 4.76], [5.74, 6.2, 0.51], [0.04, 6.49, 5.07], [9.28, 4.81, 1.46], [0.54, 4.63, 7.15], [6.95, 4.13, 1.89], [0.55, 10.44, 3.06], [9.93, 9.39, 10.01], [4.62, 7.52, 6.44], [2.23, 9.56, 6.22], [2.69, 0.13, 8.36], [10.27, 9.28, 5.46], [8.18, 1.95, 1.37], [0.6, 7.21, 1.1], [9.18, 4.78, 4.08], [5.59, 6.44, 3.21], [5.72, 4.99, 7.87], [9.2, 1.51, 3.93], [4.4, 9.15, 9.6], [3.49, 6.61, 8.7], [1.32, 3.61, 0.19], [8.04, 7.0, 1.88], [3.09, 5.64, 0.45], [5.28, 9.92, 7.17], [1.78, 8.51, 9.22], [7.47, 1.17, 9.77], [7.91, 9.83, 8.2], [7.35, 3.09, 4.09], [0.22, 10.58, 7.84], [1.09, 5.69, 9.28], [0.07, 2.99, 2.54], [7.18, 8.02, 5.71], [0.61, 1.64, 5.72], [6.58, 2.62, 6.87], [6.1, 0.97, 4.84], [2.56, 1.14, 10.51]], "Ti": [[4.49, 6.67, 1.85], [1.89, 7.03, 10.41], [9.67, 5.04, 5.87], [7.18, 8.64, 1.84], [1.98, 0.82, 6.56], [1.22, 8.74, 2.25], [4.02, 9.72, 0.9], [7.82, 1.99, 5.47], [9.41, 9.68, 7.13], [7.69, 5.52, 0.69], [8.28, 7.93, 9.06], [1.13, 8.14, 5.28]], "Zr": [[4.65, 3.58, 6.54], [4.73, 5.06, 9.74], [6.14, 2.28, 0.53], [9.17, 10.02, 3.87], [6.07, 10.26, 9.11], [7.64, 3.95, 8.0], [5.66, 4.33, 3.52], [0.99, 1.63, 3.75], [10.09, 6.22, 2.85], [3.38, 8.7, 7.79]]}}, "density": {"method": "The volume that VASP's r²SCAN+rVV10 gave after the learned potential's quench.", "known_error": "It was 4% from the measured density (root mean square) in 45 oxide glasses and dense films.", "g_per_cm3": 4.9}, "thermal_conductivity": {"method": "Calculated by the harmonic theory of Allen and Feldman, in r²SCAN+rVV10 without spin, by our plane-wave PAW DFT code. That relaxed the cell's atoms again at its volume, to 0.003 eV/Å, and found its force constants by perturbation theory, at 500 eV and Γ. They were interpolated to 4×4×4 wavevectors, with the long-ranged forces of the Born charges. A mode's diffusivity sums its couplings to the others by the heat flux, and we gave that sum's delta function a Gaussian's standard deviation of 1.2 meV, which is four spacings of the lower half of the modes. The modes have Bose–Einstein statistics, and the structure is frozen at every temperature. Anharmonicity, the long free paths of sound waves, any electrons' heat and a film's interfaces are left out.", "known_error": "It usually reads low, and it failed its check on films. For about 55 bulk oxide glasses at room temperature, it gave a median 0.8 of the measured value, and 0.65 to 1.1 for eight in ten. About a quarter of those were measured as diffusivities, which we multiplied by our own heat capacities. For 19 oxide and nitride films the median was 0.8 too, but that range was 0.5 to 1.6, and it predicted the changes between one laboratory's films no better than assuming none. In–Zn and In–Ga–Zn oxides read 0.45 to 0.75, and no oxide of Hf or Zr could be checked. Other temperatures are nearly unchecked, and the cold values can be much lower still, as Si₃N₄'s was at 100 K.", "at_300_k_w_per_m_k": 1.08, "along_x_y_and_z_at_300_k_w_per_m_k": [1.03, 1.07, 1.13], "by_temperature_w_per_m_k": {"100 K": 0.488, "150 K": 0.711, "200 K": 0.876, "250 K": 0.994, "300 K": 1.08, "400 K": 1.19, "500 K": 1.25, "600 K": 1.28}}, "dielectric_response": {"method": "Perturbation theory in r²SCAN+rVV10 by our DFT code, on a shifted 2×2×2 mesh, with the ions' part from the harmonic modes at Γ. One soft mode can dominate that part in a cell.", "known_error": "These weren't themselves checked against measurements. In 356 oxide cells both constants were a median 2% above those of a method in VASP, whose static constant erred by about 25% against measured oxides. That one was 1.6 to 1.8 times too high for five of nine films with much La or Zr, and only 0.4 to 0.6 of the four highest measured constants, those of Nb₂O₅, SrTa₂O₆, LaLuO₃ and a bismuth borate.", "electronic_dielectric_constant": 5.29, "static_dielectric_constant": 28.1, "mean_born_charges_e": {"Nb": 6.22, "O": -2.59, "Ti": 5.2, "Zr": 5.4}}, "run_times": ["r²SCAN+rVV10 relaxation, perturbation theory with a field and Allen–Feldman sums in our DFT code (101 atoms): 534 s on 16 vCPUs (AMD EPYC)."]}